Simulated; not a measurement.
{"subject": "Diffusion of one Ru adatom on bare GaAs(110)", "series": ["Adatoms on bare GaAs(110), in which the adatom changes", "Ru adatoms on bare faces of compounds and semiconductors, in which the substrate changes"], "substrate": "The cell has Ga₃₀As₃₀ and one adatom, in 11.98 × 11.30 Å at 90°, and is 24.0 Å high. The slab was cut from the bulk crystal, with 5 atomic layers and a bare, relaxed back. The lowest 2 are held. Its lattice constants are r²SCAN+rVV10's. The clean slab was relaxed in each semilocal method, also from one random shake, which found nothing lower by over 0.02 eV.", "method": {"r²SCAN+rVV10": "Plane-wave PAW in the DFT code, with a cutoff of 450 eV (the middle of a smooth one), 2 × 2 k-points shifted off Γ, Gaussian smearing of 0.01 eV extrapolated to zero, and a dipole correction. Spin is collinear, with a free moment. Each site and saddle is converged to 0.03 eV/Å on DFT's own forces, and each saddle's DFT curvature along its path is negative or nearly zero, unless a doubt says otherwise. Forces had an SCF tolerance of 1e-6 eV an atom, which is looser than the default. Each energy had the default, and the program's search for lower electronic states.", "rev-vdW-DF2": "Converged in the same way in the same cell, with a cutoff of 420 eV. r²SCAN+rVV10's points didn't give its barriers, so it had a search of its own, from those paths.", "PBEsol": "Converged in the same way in the same cell, with a cutoff of 420 eV. r²SCAN+rVV10's points didn't give its barriers, so it had a search of its own, from those paths.", "HSE06+D3(BJ)": "Single points on r²SCAN+rVV10's structures, at 420 eV, with the search for lower electronic states. D3 has its published weights, under which its coefficients can jump along a path, so the barriers are HSE06's without it. Only each route's highest saddle was repeated.", "search": "The learned potential PET-MAD-S v1.6.0 and then PET-OMat-S v1.0.0, corrected to this case's 221 r²SCAN+rVV10 points, proposed the structures. From 16 unlike places it found 11 sites and traced 25 paths between sites. Exchange with the surface's atoms isn't covered. Every energy here is DFT's, but which sites a saddle joins, and the stability of each point in other directions, rest on that corrected potential. Its last rounds also let routes stop at minima beneath the surface that lie above the lowest site, and those then count among its sites.", "left_out": "The energies have no zero-point or thermal part, and no spin–orbit coupling. The cell is neutral, and the surface has no defects but those named."}, "known_errors": ["Against 87 measured barriers on flat faces, mostly of metals, r²SCAN+rVV10's median error is 26% (0.08 eV), more often too high than too low, which misses our mark of 20%. Between cases that share an adatom or a substrate and differ by over 0.1 eV, it has the right order in 169 of 186 pairs, with a mean error of 47% of the mean difference. The measurements have errors too, and those of different laboratories sometimes differ severalfold. Only 9 of them aren't on metals (Ge(001), Si(001), TiO2(110), graphene), and there the median error is 31% (0.09 eV), or 26% in PBEsol.", "Against 26 measured adsorption energies of metal atoms, nearly all on metals, r²SCAN+rVV10's median error is 26% (0.53 eV; always guessing the measured median gives 15%), and it binds too strongly in 21. That misses our mark of 10%.", "A harder search from other starts, begun on another potential, was made for 19 random cases of this sort (4 slower ones, on the less symmetric faces above all, had not ended, and may do worse). It changed 1 of 18 barriers by over 0.03 eV (+0.12 eV), and 3 more had a value in only one of the searches. Rearranged structures are only met by chance, and it met one over 0.1 eV below the usual search's lowest in 4 of those cases. In one its lowest site was 0.1 eV (3%) lower.", "Thicker or wider slabs of this sort weren't tried with an adatom."], "meanings": "An adsorption energy is from the clean slab and the free atom, and is negative where the atom binds. A barrier for hopping is the highest saddle on the lowest route that was found from the adatom's lowest site to a copy of it, less that site's energy. A structure counts as rearranged, and not as a site, if an atom of the slab has left its place, or if the adatom lies over 2 Å below where it would touch the slab from above (by covalent radii).", "doubts": ["Some of these results are doubtful; see the notes after them."], "energies_eV": {"barrier for hopping, in the easiest direction": {"r²SCAN+rVV10": 0.895, "rev-vdW-DF2": 0.966, "PBEsol": 1.149, "HSE06": 0.873}, "adsorption energy": {"r²SCAN+rVV10": -4.235, "rev-vdW-DF2": -4.699, "PBEsol": -5.551, "HSE06+D3(BJ)": -3.91}}, "not_found": ["The barrier for hopping in any other direction isn't given, as the searches disagree on the route. r²SCAN+rVV10's has its top at 1.19 eV, and at 1.13 in rev-vdW-DF2, whose own search found another at 0.99. Which of them is right wasn't settled."], "agreement_between_methods": ["The barrier for hopping spans 0.276 eV among these 4 methods, or 28% of their mean size.", "The adsorption energy spans 1.641 eV among these 4 methods, or 36% of their mean size.", "They agree on the sign of each energy that more than one of them gives."], "routes_in_r²SCAN+rVV10": {"barrier for hopping, in the easiest direction": "The route runs along the [1-10] chains. On the corrected potential the route has 1 move, of 4.0 Å, and advances by (4.0, 0.0) Å."}, "sites_and_saddles_in_r²SCAN+rVV10": {"lowest site": {"nearest_neighbours_A": "2 Ga at 2.54, 1 Ga at 2.56, 1 As at 2.65, 2 As at 2.82, 1 As at 2.87", "height_over_the_clean_slab's_outermost_atom_A": -0.34, "most_displaced_atom_of_the_slab": "Ga, by 0.23 Å", "adatom's_Bader_charge_e": -0.03, "adatom's_Hirshfeld_moment_muB": 1.61, "cell's_moment_muB": 2.0, "highest_filled_and_lowest_empty_level_at_the_sampled_k_points_from_the_vacuum_eV": {"r²SCAN+rVV10": [-5.05, -4.15], "HSE06+D3(BJ)": [-5.21, -3.71]}, "atoms_around_the_adatom_A": "Ru 0.00 0.00 0.00; Ga 2.01 1.54 -0.17; Ga -2.01 1.54 -0.17; Ga 0.00 -1.58 -2.02; As 0.00 -2.63 0.30; As -2.00 -0.13 -1.99; As 2.00 -0.13 -1.99; As 0.00 2.84 0.39"}, "saddle of the hop in the easiest direction": {"energy_over_the_lowest_site_eV": 0.895, "nearest_neighbours_A": "1 Ga at 2.40, 1 As at 2.44, 1 As at 2.60, 1 Ga at 2.72", "height_over_the_clean_slab's_outermost_atom_A": -0.28, "most_displaced_atom_of_the_slab": "As, by 0.79 Å", "adatom's_Bader_charge_e": 0.0, "adatom's_Hirshfeld_moment_muB": 1.74, "cell's_moment_muB": 2.0, "highest_filled_and_lowest_empty_level_at_the_sampled_k_points_from_the_vacuum_eV": {"r²SCAN+rVV10": [-5.26, -4.54], "HSE06+D3(BJ)": [-5.46, -4.08]}, "adatom's_rough_share_of_the_motion_along_the_path": 0.85, "atoms_around_the_adatom_A": "Ru 0.00 0.00 0.00; Ga 0.90 -0.43 -2.18; As 0.87 -2.05 0.99; As -1.21 0.89 -2.12; Ga -1.15 2.45 -0.24; Ga -1.08 -2.80 -0.25; As -3.12 -1.60 0.27; As 2.91 0.94 -2.02; Ga -3.18 -0.53 -1.95; As 0.84 3.80 0.30; Ga 2.88 2.72 -0.39; Ga 2.81 -2.84 -0.24"}, "saddle of the hop in another direction, whose barrier isn't given": {"energy_over_the_lowest_site_eV": 1.192, "place": "beneath the surface", "nearest_neighbours_A": "1 Ga at 2.37, 1 As at 2.39, 1 Ga at 2.45, 1 Ga at 2.52, 1 As at 2.64, 1 As at 2.74", "height_over_the_clean_slab's_outermost_atom_A": -2.43, "most_displaced_atom_of_the_slab": "Ga, by 0.53 Å", "adatom's_Bader_charge_e": -0.21, "adatom's_Hirshfeld_moment_muB": 1.17, "cell's_moment_muB": 2.0, "highest_filled_and_lowest_empty_level_at_the_sampled_k_points_from_the_vacuum_eV": {"r²SCAN+rVV10": [-4.94, -4.25], "HSE06+D3(BJ)": [-5.1, -3.9]}, "adatom's_rough_share_of_the_motion_along_the_path": 0.9, "atoms_around_the_adatom_A": "Ru 0.00 0.00 0.00; Ga 0.80 -1.24 -1.86; As -1.48 0.37 -1.84; Ga -1.37 1.99 0.42; Ga 0.96 -0.86 2.16; As 0.68 -2.52 0.40; As -1.14 0.38 2.47; Ga 2.45 1.54 0.44; As 2.65 0.35 -1.76; As 0.69 3.28 0.31; Ga -3.18 -0.71 1.75; As 2.89 0.48 2.67; Ga -3.40 -1.11 -1.80; As -3.31 -2.54 0.19; Ga -1.32 -3.96 0.32"}, "other site 1, beneath the surface": {"energy_over_the_lowest_site_eV": 0.466, "place": "beneath the surface", "nearest_neighbours_A": "1 As at 2.40, 1 Ga at 2.46, 1 Ga at 2.47, 2 As at 2.56, 1 Ga at 2.56", "height_over_the_clean_slab's_outermost_atom_A": -0.68, "most_displaced_atom_of_the_slab": "As, by 0.39 Å", "adatom's_Bader_charge_e": -0.14, "adatom's_Hirshfeld_moment_muB": 1.38, "cell's_moment_muB": 2.0, "highest_filled_and_lowest_empty_level_at_the_sampled_k_points_from_the_vacuum_eV": {"r²SCAN+rVV10": [-5.18, -4.48]}, "atoms_around_the_adatom_A": "Ru 0.00 0.00 0.00; As -0.01 1.80 -1.59; Ga 1.96 0.04 -1.49; Ga -1.97 0.04 -1.49; As -1.95 -1.32 0.99; As 1.95 -1.33 1.00; Ga 0.00 -2.56 0.17; Ga 0.00 3.49 0.12"}, "other site 2, beneath the surface": {"energy_over_the_lowest_site_eV": 0.677, "nearest_neighbours_A": "1 As at 2.24, 1 Ga at 2.26, 1 Ga at 2.39, 1 As at 2.63", "height_over_the_clean_slab's_outermost_atom_A": -0.23, "most_displaced_atom_of_the_slab": "As, by 1.01 Å, with its neighbours 1 Ru at 2.24, 1 Ga at 2.45 Å", "adatom's_Bader_charge_e": -0.28, "adatom's_Hirshfeld_moment_muB": 0.0, "highest_filled_and_lowest_empty_level_at_the_sampled_k_points_from_the_vacuum_eV": {"r²SCAN+rVV10": [-5.0, -4.22]}, "atoms_around_the_adatom_A": "Ru 0.00 0.00 0.00; As 1.75 -0.79 1.16; Ga -0.70 -2.04 -0.68; Ga 1.36 0.39 -1.92; As -2.58 -0.45 0.25; As -0.65 1.94 -1.97; Ga -2.69 0.60 -1.98; Ga -0.67 3.78 -0.43; Ga 3.47 -1.87 -0.20"}}, "in_the_other_searches": {"rev-vdW-DF2": {"lowest site": {"nearest_neighbours_A": "1 Ga at 2.51, 1 As at 2.52, 1 Ga at 2.52, 1 Ga at 2.55, 2 As at 2.67, 1 As at 2.76", "size_of_the_adatom's_moment_muB": 0.0}, "saddle of the easiest hop": {"nearest_neighbours_A": "1 As at 2.24, 2 Ga at 2.40, 1 Ga at 2.49, 1 As at 2.65", "size_of_the_adatom's_moment_muB": 0.0}}, "PBEsol": {"lowest site": {"nearest_neighbours_A": "1 Ga at 2.40, 1 Ga at 2.44, 2 As at 2.48, 1 As at 2.56, 1 As at 2.59", "size_of_the_adatom's_moment_muB": 0.0}, "saddle of the easiest hop": {"nearest_neighbours_A": "1 As at 2.35, 1 Ga at 2.39, 1 As at 2.49, 1 Ga at 2.50, 1 As at 2.54, 1 Ga at 2.59, 1 Ga at 2.61", "size_of_the_adatom's_moment_muB": 0.0}}}, "clean_surface": {"band_edges_on_a_Γ_centred_2x2_mesh_from_the_vacuum_eV": {"r²SCAN+rVV10": [-5.17, -4.16], "HSE06+D3(BJ)": [-5.33, -4.0]}, "the_same_at_the_k_points_of_the_adatom's_runs,_which_can_miss_the_edges": {"r²SCAN+rVV10": [-5.54, -3.85], "HSE06+D3(BJ)": [-5.7, -3.67]}}, "free_atom": {"moment_muB": {"r²SCAN+rVV10": 4.0, "rev-vdW-DF2": 4.0, "PBEsol": 4.0, "HSE06+D3(BJ)": 4.0}}, "notes_on_the_results": {"doubts": ["In rev-vdW-DF2 another search's lowest site relaxed into a rearranged structure, 0.07 eV under its own. So its barriers are those of a metastable adatom.", "rev-vdW-DF2 converged on a lower minimum than the one given, which the search's last paths don't include, so it may have missed a lower site.", "The search met a structure in which the atom has gone beneath the surface, or displaced or reacted with its atoms, and which is 0.42 eV lower in rev-vdW-DF2 and 0.17 eV lower in PBEsol. So any barriers are those of a metastable adatom, and the barrier to that structure, which wasn't calculated, may be lower.", "In PBEsol a path between sites that is lower than the hop leads down into a rearranged structure, on the corrected potential. It wasn't counted as a hop, so the atom may well sink or react before it hops, and no rates are given.", "At the lowest site the atom lies within the top layers, with six or more of their atoms around it, so it is no ordinary adatom.", "The saddle of the hop in another direction lies beneath the surface.", "In rev-vdW-DF2 and PBEsol the spin differs between a site and its saddle. The barrier assumes that it changes freely, and a crossing of the two states elsewhere on the path could lie higher.", "The methods give the adatom unlike spins at its lowest site, with 1.6 μB in r²SCAN+rVV10, 0.0 μB in rev-vdW-DF2, 0.0 μB in PBEsol and 1.7 μB in HSE06+D3(BJ)."]}, "run_times": ["r²SCAN+rVV10 relaxation of a clean slab (60 atoms): 88 s on 16 vCPUs (AMD EPYC).", "search for sites and paths on the learned potential PET-MAD-S v1.6.0 (61 atoms): 430 s on 8 vCPUs (AMD EPYC).", "r²SCAN+rVV10 single points that steer the search in the DFT code, 32 runs (61 atoms): 84 to 672 s each on 16 vCPUs (AMD EPYC, AMD EPYC 9755, Intel Xeon).", "search for sites and paths on the learned potential PET-OMat-S v1.0.0, corrected to the DFT points so far, 8 runs (61 atoms): 243 to 1,884 s each on 8 vCPUs (AMD EPYC, Intel Xeon).", "r²SCAN+rVV10 points that settle a minimum, and its search for lower states, in the DFT code, 4 runs (61 atoms): 512 to 1,762 s each on 16 vCPUs (Intel Xeon).", "r²SCAN+rVV10 points that settle a saddle, and its search for lower states, in the DFT code, 19 runs (61 atoms): 603 to 8,100 s each on 16 vCPUs (AMD EPYC, Intel Xeon).", "search for sites and paths on the learned potential PET-OMat-S v1.0.0, corrected to the DFT points so far, 24 runs (61 atoms): 313 to 1,351 s each on 16 vCPUs (AMD EPYC, Intel Xeon).", "r²SCAN+rVV10 single point of a clean slab, with the search for lower states, in the DFT code (60 atoms): 107 s on 16 vCPUs (AMD EPYC).", "r²SCAN+rVV10 states of a free atom in the DFT code (1 atoms): 40 s on 8 vCPUs (AMD EPYC).", "r²SCAN+rVV10 single point of a clean slab, for its band edges, in the DFT code (60 atoms): 7 s on one H200.", "r²SCAN+rVV10 single points for the adatom's vibrations in the DFT code, 3 runs (61 atoms): 243 to 541 s each on 16 vCPUs (AMD EPYC, Intel Xeon 6975P-C).", "rev-vdW-DF2 relaxation of a clean slab, 2 runs (60 atoms): 38 to 86 s each on 16 vCPUs (AMD EPYC, Intel Xeon).", "rev-vdW-DF2 single point of a clean slab, with the search for lower states, in the DFT code (60 atoms): 60 s on 16 vCPUs (AMD EPYC).", "rev-vdW-DF2 states of a free atom in the DFT code (1 atoms): 24 s on 8 vCPUs (AMD EPYC).", "rev-vdW-DF2 points that settle a minimum, and its search for lower states, in the DFT code, 2 runs (61 atoms): 752 to 1,203 s each on 16 vCPUs (AMD EPYC 9755, Intel Xeon).", "rev-vdW-DF2 points that settle a saddle, and its search for lower states, in the DFT code, 7 runs (61 atoms): 229 to 2,073 s each on 16 vCPUs (AMD EPYC 9755, Intel Xeon, Intel Xeon 6975P-C).", "rev-vdW-DF2 single points that steer the search in the DFT code, 14 runs (61 atoms): 148 to 252 s each on 16 vCPUs (AMD EPYC 9755, Intel Xeon 6975P-C).", "rev-vdW-DF2 single points that steer the search in the DFT code, 8 runs (61 atoms): 13 to 20 s each on one H100.", "rev-vdW-DF2 points that settle a saddle, and its search for lower states, in the DFT code, 3 runs (61 atoms): 38 to 139 s each on one H100.", "rev-vdW-DF2 points that settle a minimum, and its search for lower states, in the DFT code, 2 runs (61 atoms): 45 to 46 s each on one H100.", "PBEsol relaxation of a clean slab, 2 runs (60 atoms): 19 to 67 s each on 16 vCPUs (AMD EPYC, Intel Xeon).", "PBEsol single point of a clean slab, with the search for lower states, in the DFT code (60 atoms): 86 s on 16 vCPUs (Intel Xeon).", "PBEsol states of a free atom in the DFT code (1 atoms): 14 s on 8 vCPUs (AMD EPYC).", "PBEsol points that settle a minimum, and its search for lower states, in the DFT code, 2 runs (61 atoms): 315 to 336 s each on 16 vCPUs (AMD EPYC, Intel Xeon 6975P-C).", "PBEsol points that settle a saddle, and its search for lower states, in the DFT code, 7 runs (61 atoms): 209 to 845 s each on 16 vCPUs (AMD EPYC, AMD EPYC 9755, Intel Xeon, Intel Xeon 6975P-C).", "PBEsol single points that steer the search in the DFT code, 19 runs (61 atoms): 118 to 279 s each on 16 vCPUs (AMD EPYC 9755, Intel Xeon 6975P-C).", "PBEsol single points that steer the search in the DFT code, 4 runs (61 atoms): 13 to 23 s each on one H100.", "PBEsol points that settle a saddle, and its search for lower states, in the DFT code, 8 runs (61 atoms): 35 to 79 s each on one H100.", "PBEsol points that settle a minimum, and its search for lower states, in the DFT code, 2 runs (61 atoms): 31 to 52 s each on one H100.", "HSE06+D3(BJ) single point of a clean slab, with the search for lower states, in the DFT code (60 atoms): 33 s on one H200.", "HSE06+D3(BJ) states of a free atom in the DFT code (1 atoms): 29 s on 8 vCPUs (AMD EPYC).", "HSE06+D3(BJ) single point of a clean slab, for its band edges, in the DFT code (60 atoms): 12 s on one H200.", "HSE06+D3(BJ) single points, with the search for lower states, in the DFT code (61 atoms): 127 s on one H100.", "r²SCAN+rVV10 points that settle a saddle, and its search for lower states, in the DFT code (61 atoms): 47 s on one H100.", "r²SCAN+rVV10 points that settle a minimum, and its search for lower states, in the DFT code (61 atoms): 89 s on one H100."]}